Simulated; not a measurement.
{"formula": "La2PdPtZn4", "space_group": "Amm2", "property": "Bader charges", "method": {"name": "r²SCAN, with Bader's analysis of the density", "program": "our DFT code", "known_error": "In our tests on over 100 crystals, our DFT code's and VASP's mean charges of an element differed by 0.01 e in the median, and by about 0.3 e at most, in perchlorates, where our DFT code's match a calculation with all the electrons."}, "notes": ["A Bader charge is not an oxidation state: in a salt it's usually smaller, and in an alloy it also counts how the atoms share the space.", "Our own script averages the atoms' charges, and gives any maximum of the density on a bond between two like atoms of a non-metal or metalloid to those atoms.", "Electrons between the atoms, as in an electride, count as an atom's unless the density has a maximum there.", "The values leave out spin–orbit coupling."], "values": {"mean_charges_e": {"La": 1.45, "Pd": -1.06, "Pt": -1.41, "Zn": -0.11}, "mean_basin_volumes_Å3": {"La": 21.9, "Pd": 21.7, "Pt": 24.5, "Zn": 17.3}}, "structure": {"cell": {"a": 7.308, "b": 4.361, "c": 9.996}, "sites": [["La", "2a", 0, 0, 0], ["La", "2b", 0.5, 0, 0.1442], ["Pd", "2a", 0, 0, 0.2824], ["Pt", "2b", 0.5, 0, 0.8596], ["Zn", "4c", 0.1897, 0, 0.7148], ["Zn", "4c", 0.3086, 0, 0.4279]], "relaxed_in": "r²SCAN", "starting_structure": "a calculated one from the Open Quantum Materials Database"}, "ground_state": {"method": "r²SCAN", "program": "our DFT code", "energy_above_hull_meV_per_atom": 12, "magnetic_order": "none"}, "run_times": {"this_property": ["Our DFT code, r²SCAN single point with Bader charges (8 atoms, 600 k-points): 54 s on 4 vCPUs (AMD EPYC)."]}}